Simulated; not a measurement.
{"formula": "SnGeSe3", "space_group": "P2_1/c", "property": "effective masses", "method": {"name": "r²SCAN+rVV10 without spin–orbit coupling or phonons, as the bare bands' conductivity masses, averaged over each edge's carriers at 300 K", "program": "The DFT code and BoltzTraP2 26.3.1", "known_error": "In our tests against HSE06 with spin–orbit coupling, r²SCAN's mean masses were 8% off for the electrons of 12 semiconductors and 13% off for the holes of nine, which were mostly too light."}, "notes": ["The layers lie in the bc plane.", "A carrier's mass is the harmonic mean over directions.", "The distance to the next band is the least at one k-point, among the states within 0.1 eV of the edge.", "Coordinates of k are in the reciprocal axes of the conventional cell."], "caution": "The crystal's structure or ground state is in some doubt; see the notes after the results.", "structure": {"cell": {"a": 7.493, "b": 10.452, "c": 7.269, "beta": 105.01}, "sites": [["Sn", "4e", 0.1272, 0.0906, 0.2505], ["Ge", "4e", 0.3201, 0.7041, 0.5055], ["Se", "4e", 0.0416, 0.683, 0.9378], ["Se", "4e", 0.2256, 0.495, 0.4031], ["Se", "4e", 0.4854, 0.2031, 0.674]], "relaxed_in": "r²SCAN+rVV10", "starting_structure": "a calculated one from the Open Quantum Materials Database"}, "values": {"electron_mass_mₑ": 0.6, "electron_masses_by_direction_mₑ": {"along b": 0.52, "at 2° from [10−1]": 0.6, "along [101]": 0.7}, "electron_mass_within_layers_mₑ": 0.57, "electron_density_of_states_mass_mₑ": 0.58, "effective_density_of_conduction_states_at_300_K_per_cm3": 1.1e+19, "conduction_bottom_at": "Γ", "distance_to_the_next_conduction_band_eV": 0.27, "hole_mass_mₑ": 0.88, "hole_masses_by_direction_mₑ": {"along b": 0.57, "at 16° from c": 0.85, "at 16° from the normal to the bc plane": 2.2}, "hole_mass_within_layers_mₑ": 0.69, "hole_density_of_states_mass_mₑ": 1.0, "effective_density_of_valence_states_at_300_K_per_cm3": 2.6e+19, "valence_top_at": "zone-boundary point k = (0.5, 0, 0)", "distance_to_the_next_valence_band_eV": 0.19}, "ground_state": {"method": "r²SCAN+rVV10", "program": "dft", "energy_above_hull_meV_per_atom": 7, "magnetic_order": "none"}, "notes_on_the_results": {"notes": ["The remaining notes are on the crystal's structure and ground state.", "At its size, the gap in r²SCAN+rVV10 is typically 20 to 40% too narrow, by our tests, and can be under half the real one."]}, "run_times": {"this_property": ["r²SCAN+rVV10 single point with band energies, 5 runs (20 atoms, 20 k-points): from 15 s (bands at 39 k-points) to 67 s (bands at 320 k-points) on 16 vCPUs (AMD EPYC), summing to 3.7 min.", "BoltzTraP2, band interpolation and Boltzmann transport (20 atoms, 5 bands, 501 irreducible k-points): 6 s on 4 vCPUs (AMD EPYC).", "Together these used 60 vCPU-minutes."]}}